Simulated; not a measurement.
{"formula": "YF3", "space_group": "P-3c1", "property": "band gap under pressure", "method": {"name": "r²SCAN, from cells of slightly less and more volume with the shape and atoms relaxed, at 0 K", "program": "dft", "known_error": "In our tests of r²SCAN on nine mostly stiff crystals without moments, the gap's dE/d ln V was on average 1.0 eV from the measured one and its dE/dP 7 meV per GPa, though a soft crystal's error per GPa can be many times that."}, "notes": ["The remaining notes are on the crystal's structure and ground state.", "A real form can lie above another if it is made at high pressure or temperature. DFT can also misrank two forms, as r²SCAN puts rutile above anatase, and hcp Co above bcc.", "The gap of a halide in r²SCAN is typically 25 to 35% too narrow, by our tests."], "structure": {"cell": {"a": 6.765, "c": 6.95}, "sites": [["Y", "6f", 0.3458, 0, 0.25], ["F", "2a", 0, 0, 0.25], ["F", "4d", "1/3", "2/3", 0.1822], ["F", "12g", 0.0675, 0.3742, 0.9211]], "relaxed_in": "r²SCAN", "starting_structure": "a calculated one from the Materials Project"}, "values": {"gap_slope_with_pressure_meV_per_GPa": 42.5, "gap_slope_with_log_volume_eV": -5.82, "least_direct_gap_slope_with_log_volume_eV": -5.84, "hydrostatic_bulk_modulus_GPa": 137}, "ground_state": {"method": "r²SCAN", "program": "dft", "energy_above_hull_meV_per_atom": 27, "band_gap_eV": 8.45, "magnetic_order": "none"}, "notes_on_the_results": {"notes": ["With 2% less and more volume (steps of 0.02 in ln V), and the shape and atoms relaxed, the pressure changes by +2.86 and −2.62 GPa, which is a bulk modulus of 137 GPa. Each 1% of volume changes a by 0.35% and c by 0.30%.", "The r²SCAN gap changes by +116 meV when squeezed and by −117 meV when stretched, so dE/d ln V is −5.82 eV and dE/dP is 42.5 meV per GPa.", "The least direct gap changes by +117 meV when squeezed and by −117 meV when stretched, so its dE/d ln V is −5.84 eV and its dE/dP is 42.7 meV per GPa.", "The remaining notes are on the crystal's structure and ground state.", "The crystal lies 27 meV per atom above another structure of this formula, a measured one (COD 4124705) in space group Pnma."]}, "run_times": {"this_property": ["r²SCAN relaxation in a fixed cell, 5 runs (24 atoms, 144 k-points): from 7 s (2 steps) to 17 s (4 steps) on 16 vCPUs (AMD EPYC), summing to 53 s.", "r²SCAN single point with band energies, 3 runs (24 atoms, 48 k-points): from 9 s (bands at 50 k-points) to 11 s (bands at 51 k-points) on 16 vCPUs (AMD EPYC), summing to 30 s.", "Together these used 22 vCPU-minutes."]}}